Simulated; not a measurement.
{"formula": "Li3ScI6", "space_group": "C2", "property": "Bader charges", "method": {"name": "r²SCAN+rVV10, with Bader's analysis of the density", "program": "our DFT code", "known_error": "In our tests on over 100 crystals, our DFT code's and VASP's mean charges of an element differed by 0.01 e in the median, and by about 0.3 e at most, in perchlorates, where our DFT code's match a calculation with all the electrons."}, "notes": ["A Bader charge is not an oxidation state: in a salt it's usually smaller, and in an alloy it also counts how the atoms share the space.", "Our own script averages the atoms' charges, and gives any maximum of the density on a bond between two like atoms of a non-metal or metalloid to those atoms.", "The values leave out spin–orbit coupling.", "The remaining notes are on the crystal's structure and ground state.", "The gap of a halide in r²SCAN+rVV10 is typically 25 to 35% too narrow, by our tests.", "With spin–orbit coupling a gap in r²SCAN+rVV10 is usually too narrow, so it needn't be nearer the real one than the gap without."], "structure": {"cell": {"a": 7.272, "b": 12.541, "c": 7.289, "beta": 109.19}, "sites": [["Li", "2a", 0, 0, 0], ["Li", "2a", 0, 0.3429, 0], ["Li", "2b", 0, 0.5143, 0.5], ["Sc", "2a", 0, 0.6711, 0], ["I", "4c", 0.2396, 0.5081, 0.2487], ["I", "4c", 0.244, 0.8337, 0.2419], ["I", "4c", 0.253, 0.1685, 0.2393]], "relaxed_in": "r²SCAN+rVV10", "starting_structure": "a calculated one, made by putting other elements into a structure from the Materials Project or the Crystallography Open Database and relaxing it with the learned potential PET-OMat"}, "values": {"mean_charges_e": {"Li": 0.91, "Sc": 1.82, "I": -0.76}, "mean_basin_volumes_Å3": {"Li": 4.1, "Sc": 11.4, "I": 48.2}}, "ground_state": {"method": "r²SCAN+rVV10", "program": "our DFT code", "energy_above_hull_meV_per_atom": 6, "magnetic_order": "none"}, "run_times": {"this_property": ["Our DFT code, r²SCAN+rVV10 single point with Bader charges (10 atoms, 5×5×5 k-mesh): 9 s on 16 vCPUs (Intel Xeon)."]}}